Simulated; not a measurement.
{"fragment": "Si", "formula": "Si", "covered_by": "O*, 18 in the cell, or 14.5 a nm²", "face": "tetragonal WSi₂(112)", "about": "Part of a network of reactions for the thermal atomic layer deposition of WSi2 on itself. The slab was cut from the crystal at rev-vdW-DF2's lattice (a = 3.226, c = 7.858 Å), and is 8.4 Å thick, with its lowest 57% of atoms held and Si outermost. In rev-vdW-DF2 it had the lowest surface energy of 19 endings of 9 low-index faces that aren't polar, each in its smallest cell, at chemical potentials midway between those of the film's equilibria with its two neighbouring solids. In rev-vdW-DF2's tests of this slab with Cl, CO and an adatom, a finer k-mesh than the energies' moved an energy of adsorption by up to 0.005 eV (0.3%), a wider cell (where the site was the same) by 0.04 eV (2.4%), and more held layers by 0.09 eV (5.5%), where the percentages are of those energies' mean size. Its outer atoms shift off their symmetric places, in patterns that lie within 0.02 eV a cell of one another. The film is taken to be this form of the crystal, though it may grow in another, or be amorphous.", "method": "Plane-wave PAW DFT in our DFT code. rev-vdW-DF2 made the structures and vibrations, from starts that learned potentials proposed, and r²SCAN+rVV10, optB88-vdW and RPBE are single points on those structures. optB88-vdW is close kin to rev-vdW-DF2, so their agreement shows little. RPBE has no dispersion, so it binds large fragments too weakly, to the slab and to each other. A star marks what is adsorbed. Energies are electronic, with no zero-point energy unless they say so. PET-MAD ran with D3 dispersion. The slab is W24Si60, with its lowest 48 atoms held, in a cell of 1.24 nm² by 22.5 Å, with a dipole correction. Its k-mesh is 2×2 shifted for structures and 3×3 for energies, which are extrapolated from a Gaussian smearing of 0.2 eV. Each energy had a search for lower electronic states. rev-vdW-DF2's also tested for a magnet, and the other methods have spin only where it found one. In a bond or a structure the slab's atoms are marked (s) and the layer's (l), and z is from the slab's highest atom under the layer alone. Atoms count as bonded within 1.22 times the sum of their covalent radii plus 0.1 Å, and hollows of different stacking aren't told apart. Wavenumbers are with the slab held still, so by the reduced mass the stretch of a bond to one of its atoms is too low, by up to about half where that atom is much the lighter. The layer is held still too, so the stretch of a heavy atom's bond to one of its light atoms can be several times too low. The layer's copies are spectators, and whatever the equation names is added to them. Every structure has that same count, which stay whole on the slab but are arranged anew, and its energy is taken against the layer alone, as its own search arranged it, which needn't be the lowest way. What is added can squeeze the spectators into the rest of a small cell, which can cost more than on a wide face at this coverage. Only a metal atom that is added, bare or in a complex, may bond to spectators, and not if one of its ligands is their like. Any other bond to one counts as another species, and so as another step. Whether such a layer would form, or last at a process's temperature, isn't tested here.", "the_layer_alone_in_rev-vdW-DF2": {"copies_by_their_bonds": {"O to 2 Si": 12, "O to 1 Si and 1 W": 3, "O to 2 Si and 1 W": 3}, "copies_under_a_slab_atom": 3, "it_rebuilds_the_face": "It moves atoms of the slab by up to about 1.5 Å."}, "known_errors": ["Against 9 binding energies of H, O and small molecules on Ru, Rh and Ir, derived from measurements, the mean absolute error was 0.33 eV (29% of the mean size) in rev-vdW-DF2, 0.49 (43%) in r²SCAN+rVV10, 0.33 (29%) in optB88-vdW and 0.29 (25%) in RPBE. In rev-vdW-DF2, all of them were too strong. RPBE's error is mostly that of NH₃ and two alkanes, which it binds too weakly or not at all. In rev-vdW-DF2, 7 differences between them of over 0.2 eV (0.61 on average) were 25% off, and 100% had the right sign. So rev-vdW-DF2 missed our pass mark (0.2 eV and 25%, with differences under 50% off and 85% right in sign). Trends between faces are barely tested. No measured case had a halogen, a precursor or a large ligand, or was on Mo or a compound.", "No measured case had B, Si, P, a bare cluster or a C–C scission, and the error in an energy of formation grows with each atom.", "That check is of clean faces. Among spectators only two values were checked, water's binding among O on Ru and CO's barrier to burning among O on Rh (with 0.44 of a layer, against the measured 0.5), and the mean absolute error was 0.18 eV (20% of the mean size) in rev-vdW-DF2, 0.33 (37%) in r²SCAN+rVV10, 0.18 (21%) in optB88-vdW and 0.27 (30%) in RPBE. These are too few for a pass.", "A lower arrangement may exist. A fragment that is no step's reactant has seldom had such a start.", "Of 161 random states and tops on covered faces, a search twice as long from another seed found one lower by over 0.1 eV for 29 (18%), by 1.12 eV at most, and only a higher one for 25. It found one for 1 of the 2 that had none.", "In 14 random cases with no spin in the narrower cells, VASP's r²SCAN+rVV10 gave the saddles' heights over their two ends within 0.008 eV of this program's on average (1.0% of their mean size), and 0.04 eV at worst."], "search": "The learned potential PET-MAD relaxed 124 starts, and then 64 changes to the lowest. Some were set aside, as it bonded to a spectator (66 starts); one of the slab's atoms left its site (26 starts); two spectators came within bonding distance (4 starts). Another learned potential relaxed the lowest again. DFT relaxed 2 of the proposed structures.", "reaction": "SiH4(g) → Si* + 2 H2(g)", "its_energy_eV": {"covered": {"rev-vdW-DF2": -0.62, "r²SCAN+rVV10": -0.89, "optB88-vdW": -0.35, "RPBE": -0.35, "range": "0.54 eV, 98% of their mean size (0.54 eV without RPBE)", "signs": "agree"}, "clean": {"rev-vdW-DF2": -0.16, "r²SCAN+rVV10": -0.06, "optB88-vdW": 0.01, "RPBE": 0.05}}, "rise_from_the_clean_face_eV": {"rev-vdW-DF2": -0.46, "r²SCAN+rVV10": -0.83, "optB88-vdW": -0.36, "RPBE": -0.4, "range": "0.47 eV, 92% of their mean size (0.47 eV without RPBE)", "signs": "agree"}, "in_rev-vdW-DF2": {"bonded": "Si to 3 Si and 3 W", "bonded_on_the_clean_face": "Si to 4 Si and 1 W", "bonds_to_the_slab_Å": {"Si1–Si(s)": [2.27, 2.35, 2.86], "Si1–W(s)": [2.45, 2.47, 2.69]}, "bader_charge_e": -0.21, "work_function_eV": {"the_layer_alone": 6.18, "with_it": 5.91}, "wavenumbers_cm-1": "168 376 449", "to_the_nearest_spectators_Å": ["Si1–O(l) 2.93", "Si1–O(l) 2.93", "Si1–O(l) 3.59"], "structure_Å": "Si1 0.00 0.00 -1.16; W(s) 0.41 0.50 -3.77; Si(s) -1.24 -1.17 -2.66; W(s) -2.03 1.24 -1.76; W(s) 1.35 -1.92 -1.94; Si(s) 1.64 0.82 0.31; Si(s) -0.59 2.42 0.23; O(l) 2.34 1.76 -0.92; O(l) 0.56 1.64 1.21; O(l) -0.86 -3.01 0.59"}, "notes_on_the_results": {"doubts": ["Si*, with the layer, moves an atom of the slab by about 2.03 Å, so it doesn't simply lie on the face as that was cut."]}, "run_times": ["a search for a fragment's layers with the learned potential PET-MAD (113 atoms): 4,256 s on 16 vCPUs (AMD EPYC).", "anneals by molecular dynamics, and relaxations with a learned potential, and not DFT (102 atoms): 132 s on one shared H100.", "relaxations with a learned potential, and not DFT, 2 runs (102 to 103 atoms): 1 to 3 s each on one shared H100.", "rev-vdW-DF2 relaxation of a slab in our DFT code, 6 runs (102 to 103 atoms): 80 to 157 s each on 16 vCPUs (AMD EPYC, Intel Xeon).", "rev-vdW-DF2 single point on a slab in our DFT code, with a search for lower electronic states, 6 runs (102 to 103 atoms): 21 to 415 s each on 16 vCPUs (AMD EPYC, Intel Xeon).", "a search for a fragment's poses with the learned potential PET-MAD (85 atoms): 89 s on 16 vCPUs (AMD EPYC).", "a search for a fragment's poses among spectators with the learned potential PET-MAD (103 atoms): 1,038 s on 16 vCPUs (Intel Xeon).", "r²SCAN+rVV10 single point on a slab in our DFT code, with a search for lower electronic states, 3 runs (102 to 103 atoms): 234 to 362 s each on 16 vCPUs (Intel Xeon).", "optB88-vdW single point on a slab in our DFT code, with a search for lower electronic states, 3 runs (102 to 103 atoms): 34 to 84 s each on 16 vCPUs (AMD EPYC, Intel Xeon).", "RPBE single point on a slab in our DFT code, with a search for lower electronic states, 3 runs (102 to 103 atoms): 41 to 95 s each on 16 vCPUs (Intel Xeon).", "rev-vdW-DF2 force constants of an adsorbate by finite differences in our DFT code (103 atoms): 66 s on 16 vCPUs (AMD EPYC)."]}